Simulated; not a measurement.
{"formula": "AgBiP2Se6", "space_group": "R-3", "property": "an insulator's quasiparticle gap, as photoemission measures it", "method": {"name": "G₀W₀, starting from the crystal as relaxed in r²SCAN+rVV10", "program": "dft", "settings": {"start": "HSE06"}, "as_run": ["G₀W₀ from HSE06, by the DFT code, on the structure that r²SCAN+rVV10 relaxed in the DFT code, with the screening's full dependence on frequency and without spin–orbit coupling or phonons."], "by_quantity": ["band gap, least direct gap: G₀W₀ from HSE06"], "in_general": "One step of many-body perturbation theory corrects a starting functional's band edges for screened exchange and correlation. Excitons, phonons and spin–orbit coupling, which usually lower absorption edges, are left out. Started from r²SCAN it averaged 0.1 eV above 24 simple solids' measured gaps, and started from HSE06 0.3, scattering by 0.2. From r²SCAN, shallow filled d levels left gaps too narrow, by 1.4 eV in CuCl and 0.5 in ZnO, probably partly because our basis is incomplete. The DFT code calculates the quasiparticle levels. Our own scripts extrapolate them in plane waves and k-points, interpolate the corrections onto the crystal's denser bands, and for heavy atoms may estimate spin–orbit coupling from its effect in r²SCAN."}, "notes": ["G₀W₀ from HSE06, by the DFT code, on the structure that r²SCAN+rVV10 relaxed in the DFT code, with the screening's full dependence on frequency and without spin–orbit coupling or phonons."], "caution": "Some of these results are doubtful; see the notes after them.", "values": {"band_gap_by_G₀W₀_from_HSE06_in_eV": 2.38, "least_direct_gap_by_G₀W₀_from_HSE06_in_eV": 2.4, "excess_of_the_least_direct_gap_over_the_band_gap_by_G₀W₀_from_HSE06_in_eV": 0.02}, "structure": {"cell": {"a": 6.665, "c": 40.044}, "sites": [["Ag", "6c", 0, 0, 0.0932], ["Bi", "6c", 0, 0, 0.4125], ["P", "6c", 0, 0, 0.2223], ["P", "6c", 0, 0, 0.2789], ["Se", "18f", 0.0009, 0.3746, 0.6274], ["Se", "18f", 0.0113, 0.6475, 0.8716]], "relaxed_in": "r²SCAN+rVV10", "starting_structure": "a measured one from the Crystallography Open Database"}, "notes_on_the_results": {"notes": ["Band gap by G₀W₀: 2.38 eV, indirect, from a point near k = (0.03, 0.13, 0) to Γ. At their nearest, the two edges' k-points lie 0.17 Å⁻¹ apart. The least direct gap is 2.40 eV, at Γ. Here k is in the reciprocal axes of the conventional cell.", "In HSE06, G₀W₀'s two edge states lie 2.06 eV apart. With bare exact exchange in place of HSE06's exchange and correlation they would lie 7.1 eV apart, so screening takes back 4.7 eV. The quasiparticles' weights Z are 0.78 at the top and 0.80 at the bottom.", "Convergence: 16 k-points, with the screening and the empty bands cut off at 100 eV, give an unconverged 2.33 eV. Extrapolating the mesh, from 4 and 16 points, changes that by 0.00 eV. Extrapolating the basis, by runs with harder PAW files and cutoffs of up to 260 eV on a coarser mesh, from r²SCAN, and by a remainder that is fitted to higher cutoffs in small cells, changes it by +0.06 eV. An edge lies between the mesh's points, where the correction is interpolated. The numerical error is about ±0.06 eV, mostly from the basis."], "on_the_method": {"caveats": ["An edge lies between the mesh's points, where the correction is interpolated. The numerical error is about ±0.06 eV, mostly from the basis."], "uncertainty_of_the_calculation": {"band gap": "0.06 eV"}}}, "run_times": {"this_calculation": ["G₀W₀@HSE06 quasiparticle energies with their ground state (20 atoms, 4 k-points, 1,306 bands, 100 eV screening cutoff): 22 s on 16 vCPUs (AMD EPYC).", "G₀W₀@HSE06 quasiparticle energies with their ground state (20 atoms, 16 k-points, 1,306 bands, 100 eV screening cutoff): 45 s on 60 vCPUs (AMD EPYC).", "G₀W₀@r²SCAN quasiparticle energies with their ground state, 2 runs (20 atoms, 1 k-point): 18 s (1,306 bands, 100 eV screening cutoff) and 29 s (1,402 bands, 105 eV screening cutoff) on 4 vCPUs (AMD EPYC).", "G₀W₀@r²SCAN quasiparticle energies with their ground state (20 atoms, 1 k-point, 2,619 bands, 165 eV screening cutoff): 17 s on 16 vCPUs (AMD EPYC).", "G₀W₀@r²SCAN quasiparticle energies with their ground state (20 atoms, 1 k-point, 5,036 bands, 260 eV screening cutoff): 55 s on 60 vCPUs (AMD EPYC).", "r²SCAN+rVV10 single point with band energies (20 atoms, 25 k-points, bands at 2 k-points): 8 s on 4 vCPUs (AMD EPYC).", "r²SCAN single point (20 atoms, 25 k-points): 11 s on 4 vCPUs (AMD EPYC).", "r²SCAN single point (20 atoms, 98 k-points): 10 s on 16 vCPUs (AMD EPYC).", "r²SCAN single point with band energies, 3 runs (20 atoms, 25 k-points): from 8 s (bands at 19 k-points) to 10 s (bands at 41 k-points) on 16 vCPUs (AMD EPYC), summing to 27 s.", "r²SCAN single point with band energies (20 atoms, 25 k-points, bands at 2 k-points): 8 s on 4 vCPUs (AMD EPYC).", "r²SCAN+SOC single point with band energies (20 atoms, 25 k-points, with a search for the band edges over many further k-points): 20 s on 16 vCPUs (AMD EPYC).", "Together these used 2.2 vCPU-hours."]}}